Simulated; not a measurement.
{"formula": "Ba6RhS2Cl3", "space_group": "C2/m", "property": "relaxed structure and formation energy", "method": {"name": "r²SCAN+rVV10", "program": "dft", "known_error": "On compounds with a large volume per atom in our tests, it missed measured formation enthalpies by 0.06 eV per atom and volumes by 1.7% on average. Its competing phases and elements may have used any of our builds. Put on one zero, their energies agreed within 0.13 meV per atom in nine of ten, but about one magnetic run in fifty ended in another state."}, "notes": ["A learned potential took the relaxation's first steps, and DFT finished it. No distortion of lower symmetry was looked for, except any that an order of spins or orbitals brings, so the crystal may be unstable against one.", "The hull is built from a list of measured and predicted phases of these elements, in the same method. Most of those were relaxed by a learned potential and then loosely by DFT, which in a few left the potential's cell as it was.", "In our tests the cohesive energies of 22 transition metals missed by 0.4 eV per atom on average, and a compound carries its elements' errors in proportion.", "The states at the Fermi level are averaged over about 0.1 eV.", "A label such as Ba1 counts that element's sites, in the structure's order.", "The formation energy is relative to bcc Ba, fcc Rh, orthorhombic S₈ and Cl₂ molecules.", "Our list of phases has no other structure of this formula, so none was compared.", "r²SCAN+rVV10 can give a metal moments that are too large, or that the real one lacks, and can choose the wrong order."], "values": {"formation_energy_eV_per_atom": -1.981, "energy_above_hull_meV_per_atom": 32, "cohesive_energy_eV_per_atom": 4.42, "band_gap_eV": 0.0, "states_at_fermi_level_per_eV_per_atom": 0.71, "unenhanced_sommerfeld_coefficient_mJ_per_K2_per_mol_of_atoms": 1.66, "density_g_per_cm3": 4.66, "volume_Å3_per_atom": 32.57, "magnetic_order": "ferromagnetic", "kind_of_order_is_decided_in_this_method": true, "net_moment_μB_per_formula_unit": 0.86, "dimensions_of_bonding": 3, "is_polar": false, "nearest_neighbours_Å": {"Ba–Rh": 3.0, "Ba–S": 3.15, "Ba–Cl": 3.25}, "neighbours": {"Ba1": "1 Rh at 3.12 Å, 2 S at 3.15 Å and 3 Cl (1 at 3.30 and 2 at 3.31 Å)", "Ba2": "1 Rh at 3.00 Å, 2 S at 3.15 and 3.17 Å and 3 Cl (1 at 3.25, 1 at 3.27 and 1 at 3.28 Å)", "Rh": "6 Ba (4 at 3.00 and 2 at 3.12 Å) [octahedron]", "S": "6 Ba (4 at 3.15 and 2 at 3.17 Å)", "Cl1": "6 Ba (4 at 3.25 and 2 at 3.30 Å)", "Cl2": "6 Ba (2 at 3.27, 2 at 3.28 and 2 at 3.31 Å)"}, "lowest_mixture_of_other_formulas": [{"formula": "Ba6S5Cl", "space_group": "C2/m", "share_of_atoms": 0.4, "formation_energy_eV_per_atom": -2.439, "structure_is_from": "Alexandria"}, {"formula": "BaCl2", "space_group": "Pnma", "share_of_atoms": 0.325, "formation_energy_eV_per_atom": -3.03, "structure_is_from": "the Materials Project"}, {"formula": "Ba3Rh", "space_group": "C2/m", "share_of_atoms": 0.233, "formation_energy_eV_per_atom": -0.191, "structure_is_by_analogy": true}, {"formula": "Ba2Rh3", "space_group": "Cmce", "share_of_atoms": 0.042, "formation_energy_eV_per_atom": -0.186, "structure_is_from": "OQMD"}], "energy_above_that_mixture_meV_per_atom": 32}, "structure": {"cell": {"a": 7.883, "b": 13.527, "c": 7.799, "beta": 109.96}, "sites": [["Ba", "4i", 0.2468, 0, 0.761], ["Ba", "8j", 0.2347, 0.1597, 0.2266], ["Rh", "2a", 0, 0, 0], ["S", "4g", 0, 0.3345, 0], ["Cl", "2d", 0, 0.5, 0.5], ["Cl", "4h", 0, 0.1773, 0.5]], "relaxed_in": "r²SCAN+rVV10", "before_relaxation": {"source": "a calculated one from the Alexandria database", "space_group": "C2/m", "cell": {"a": 7.971, "b": 13.776, "c": 8.047, "beta": 109.35}, "sites": [["Ba", "4i", 0.2489, 0, 0.774], ["Ba", "8j", 0.2357, 0.1608, 0.2229], ["Rh", "2a", 0, 0, 0], ["S", "4g", 0, 0.3333, 0], ["Cl", "2d", 0, 0.5, 0.5], ["Cl", "4h", 0, 0.1735, 0.5]]}}, "notes_on_the_results": {"notes": ["Through its 2 S and 3 Cl, each Ba shares edges with 8 Ba, and corners with 9 Ba (Ba–S/Cl–Ba 83 to 180°). That count leaves out Rh."]}, "run_times": {"relaxation_and_ground_state": ["The learned potential PET-MAD, first guess at the structure, which DFT may not use (12 atoms): 12 s on 4 vCPUs (Intel Xeon).", "r²SCAN+rVV10 single point (12 atoms, 3×3×3 k-mesh, spin-polarised): 34 s on 4 vCPUs (Intel Xeon).", "r²SCAN+rVV10 single point, 11 runs: from 10 s (12 atoms, 5×5×5 k-mesh, light settings) to 67 s (24 atoms, 75 k-points, spin-polarised, light settings) on 16 vCPUs (Intel Xeon), summing to 5.8 min.", "r²SCAN+rVV10 relaxation, 2 runs (12 atoms): 25 s (5×5×5 k-mesh, 6 steps) and 55 s (96 k-points, spin-polarised, 5 steps) on 16 vCPUs (Intel Xeon).", "r²SCAN+rVV10 single point with band energies, 3 runs (12 atoms, 294 k-points, spin-polarised): from 49 s (bands at 15 k-points) to 89 s (bands at 185 k-points) on 16 vCPUs (Intel Xeon), summing to 3.2 min.", "Together these used 2.8 vCPU-hours."]}}